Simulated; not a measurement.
{"formula": "Ra2MnPaO6", "space_group": "I4/mmm", "property": "refractive index and optical absorption", "method": {"name": "r²SCAN+U by independent particles, moved to HSE06's gap, without excitons, local fields, phonons or spin–orbit coupling", "program": "dft", "known_error": "We have no test on magnets, and in our tests on 54 other crystals with direct gaps over 1.2 eV, it missed the refractive index measured below the gap by 3% on average."}, "notes": ["In a magnet one shift for all transitions is crude, and those within an ion's own shell, which colour many such crystals, are missing. If p, d or f levels of Pa form a band edge, spin–orbit coupling mixes them, which can brighten a weak or forbidden transition, though not one that parity forbids, and can shrink the spread between polarisations. r²SCAN+U misplaces the f levels of Pa, so the transitions from or to them are unreliable.", "The onsets share the error of HSE06's gap. In our tests on 44 magnetic insulators of 3d metals, HSE06 missed the measured gap, mostly an edge of absorption, by 0.7 eV on average, and was usually too wide.", "The remaining notes are on the crystal's structure and ground state.", "Nearly all the compounds of Ra from which the hull is built are copies of like elements' compounds, so a missing competing phase is likelier than usual.", "Few compounds of Pa have been made, so a missing competing phase is likelier than usual.", "In our tests on oxides, the gap in r²SCAN with a U missed measured ones by 0.5 eV on average, and was about as often too wide as too narrow.", "r²SCAN+U can choose the wrong magnetic order, or give one to a crystal that really has none.", "With a U, an order of the d orbitals can distort a crystal far more than it really does."], "caution": "Some of these results are doubtful; see the notes after them.", "structure": {"cell": {"a": 5.898, "c": 8.987}, "sites": [["Ra", "4d", 0, 0.5, 0.25], ["Mn", "2a", 0, 0, 0], ["Pa", "2b", 0, 0, 0.5], ["O", "4e", 0, 0, 0.2661], ["O", "8h", 0.2343, 0.2343, 0]], "relaxed_in": "r²SCAN+U (U = 1.7 eV on Mn)", "starting_structure": "a guess, made by putting other elements into another crystal's structure, with its cell estimated from like compounds, by learned potentials and a fit to DFT's volumes"}, "values": {"refractive_index_at_long_wavelengths": 2.08, "electronic_permittivity": 4.34, "refractive_index_at_589_nm": 2.14, "refractive_index_at_589_nm_by_polarisation": {"across c": 2.18, "along c": 2.06}, "birefringence_at_long_wavelengths": 0.091, "birefringence_at_589_nm": 0.117, "abbe_number": 26, "onset_of_direct_absorption_at_1_per_μm_eV": 3.35, "onset_above_band_gap_eV": 0.27, "onset_of_direct_absorption_at_10_per_μm_eV": 4.21, "direct_absorption_at_589_nm_per_μm": 0, "efficiency_of_an_ideal_solar_cell_0.5_μm_thick_by_direct_absorption_percent": 1.5}, "ground_state": {"method": "r²SCAN+U", "program": "dft", "energy_above_hull_meV_per_atom": 0, "magnetic_order": "antiferromagnetic"}, "notes_on_the_results": {"notes": ["Every transition is moved up by 1.47 eV, which makes the least direct gap 3.31 eV, as in HSE06. The band gap in HSE06 is 3.08 eV, and without phonons nothing is absorbed between the two.", "The transition across r²SCAN+U's least direct gap is forbidden or nearly so: its Kane energy 2|p|²/m is under 0.01 eV. The first transition at that point whose mean Kane energy is 1 eV or more lies 1.32 eV higher.", "Some polarisation reaches 1 per μm at 3.34 eV, and at 4.72 eV all of them do, a spread of 1.38 eV. By axis, it is first reached at 3.34 eV across c and 4.72 eV along c. In between, the strongest absorption falls back to 1.6 per μm, at 3.86 eV.", "Up to 10 eV, the mean ε₂, smoothed by 0.1 eV, has peaks of 0.26 at 3.5 eV, 2.0 at 4.4 eV, 4.7 at 6.4 eV and 5.8 at 9.4 eV.", "Sunlight (AM1.5G) offers 1.5 mA/cm² above the band gap of 3.08 eV, of which a film 500 nm thick on a mirror, with no reflection at its front, absorbs 0.6 by direct transitions. With only the radiative loss of a perfect absorber with that gap, a film's efficiency would be 1.5%.", "The order of its spins splits polarisations that the given structure makes alike, so the spread of the onsets is unsure, and the birefringence may owe something to that order.", "The remaining notes are on the crystal's structure and ground state.", "The crystal's relaxation began in space group Fm-3m with 10 atoms in the primitive cell, and didn't keep that symmetry.", "In rougher runs, whose k-points may differ, another magnetic order lies only 1.0 meV per Mn above the one that is given, and has a gap in r²SCAN+U that is about 0.3 eV wider."]}, "run_times": {"this_property": ["HSE06 single point with band energies (20 atoms, 16 k-points, bands at 4 k-points, spin-polarised): 4.7 min on 32 vCPUs (Intel Xeon).", "r²SCAN+U single point with independent-particle optics, 2 runs (20 atoms, 216 k-points, spin-polarised): 1.7 min (1 k-point for the optics, 84 empty bands) and 23 min (119 empty bands, k·p interpolation between the k-points) on 16 vCPUs (Intel Xeon).", "Together these used 9.1 vCPU-hours."]}}